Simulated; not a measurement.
{"formula": "Cs3KTh2S6", "space_group": "C2/m", "property": "electric field gradients and quadrupole couplings", "method": {"name": "r²SCAN+rVV10", "program": "dft", "known_error": "In our tests on 74 crystals, 83 quadrupole couplings of various elements lay typically 10% from the measured ones, and within 25% four times in five, though small ones can be far off."}, "notes": ["The gradients are for atoms at rest. Vzz is the tensor's principal value of largest size. A coupling is the size of eQVzz/h, for the isotope's tabulated quadrupole moment Q (Stone, IAEA, INDC(NDS)-0833, 2021). A site's number counts its element's sites in the structure's order.", "Spin–orbit coupling is left out, which can move the gradients at and beside Th. In our tests it moved some heavy elements' by next to nothing, and Bi's in Bi₂Se₃ by over half.", "We haven't compared a gradient at Th with measurement, so the known error doesn't cover it.", "The remaining notes are on the crystal's structure and ground state.", "The gap in r²SCAN+rVV10 is typically 20 to 30% too narrow, by our tests."], "caution": "Some of these results are doubtful; see the notes after them.", "values": {"sites": {"Cs1": {"Vzz_1e21_V_per_m2": -18.0, "asymmetry": 0.82, "isotope": "133Cs", "quadrupole_coupling_size_MHz": 1.49, "highest_NQR_line_MHz": 0.297}, "Cs2": {"Vzz_1e21_V_per_m2": -10.4, "asymmetry": 0.86, "isotope": "133Cs", "quadrupole_coupling_size_MHz": 0.861, "highest_NQR_line_MHz": 0.17}, "K": {"Vzz_1e21_V_per_m2": 2.65, "asymmetry": 0.51, "Vzz_axis": "at 79° to its shortest bond (to S)", "isotope": "39K", "quadrupole_coupling_size_MHz": 3.86, "highest_NQR_line_MHz": 2.01}, "Th": {"Vzz_1e21_V_per_m2": 19.0, "asymmetry": 0.33, "isotope": "229Th", "quadrupole_coupling_size_MHz": 1428, "highest_NQR_line_MHz": 420}, "S1": {"Vzz_1e21_V_per_m2": -0.88, "asymmetry": 0.27, "isotope": "33S", "quadrupole_coupling_size_MHz": 1.48, "highest_NQR_line_MHz": 0.749}, "S2": {"Vzz_1e21_V_per_m2": -1.03, "asymmetry": 0.08, "isotope": "33S", "quadrupole_coupling_size_MHz": 1.73, "highest_NQR_line_MHz": 0.866}, "S3": {"Vzz_1e21_V_per_m2": 1.85, "asymmetry": 0.84, "isotope": "33S", "quadrupole_coupling_size_MHz": 3.11, "highest_NQR_line_MHz": 1.73}}}, "structure": {"cell": {"a": 20.28, "b": 4.277, "c": 9.487, "beta": 108.57}, "sites": [["Cs", "2a", 0, 0, 0], ["Cs", "4i", 0.348, 0, 0.6728], ["K", "2c", 0, 0, 0.5], ["Th", "4i", 0.3334, 0, 0.1724], ["S", "4i", 0.1731, 0, 0.64], ["S", "4i", 0.1821, 0, 0.041], ["S", "4i", 0.4695, 0, 0.2465]], "relaxed_in": "r²SCAN+rVV10", "starting_structure": "a calculated one from the Alexandria database"}, "ground_state": {"method": "r²SCAN+rVV10", "program": "dft", "energy_above_hull_meV_per_atom": 14, "magnetic_order": "none"}, "notes_on_the_results": {"notes": ["Where the asymmetry is near 1, Vzz's sign and axis say little."]}, "run_times": {"this_property": ["r²SCAN+rVV10 single point with electric field gradients (12 atoms, 108 k-points): 11 s on 16 vCPUs (Intel Xeon)."]}}